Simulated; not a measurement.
{"reaction": "AlH2F → AlHF + H", "what": "Loss of H from fluorodihydridoaluminium as a radical, in the gas", "about": "Each species is calculated as one uncharged molecule in vacuum, in its lowest form found, whatever its form in a real solid, liquid or vapour. Molecules are chosen to fill series, and some have never been made.", "series": ["Loss of H from MH2F as a radical, in the gas", "Loss of X from AlFX2 as a radical, in the gas", "Loss of H from AlH2Z as a radical, in the gas", "Loss of H from AlHₙF₃₋ₙ as a radical, in the gas"], "method": {"program": "The DFT code, in Gaussian basis sets, with all electrons and scalar relativity (X2C).", "structures": "Shapes, conformers and spins were searched with the learned potential OrbMol-v2. The lowest few of each spin were then relaxed in PBE0-D3(BJ), which also gave the harmonic vibrations. That used x2c-TZVPPall on C and H, and the energies' basis on other atoms.", "energies": "Single points on those structures, each with a search for lower electronic states, in x2c-TZVPPall (quadruple zeta from K on) with added diffuse functions, and with no counterpoise correction. Open shells are unrestricted, and so is a singlet where that lowers it. Each species has the spin that is lowest in ωB97M-V, which is the main method. ωB97M(2) is a double hybrid.", "CCSD(T)": "On restricted Hartree–Fock orbitals, in x2c-TZVPPall, plus MP2's change on going to x2c-QZVPPall with added diffuse functions. Hf to Hg instead have cc-pwCVTZ-PP and cc-pwCVQZ-PP, with core potentials. The valence is correlated, with any shells just under it, and the rest is frozen. It isn't extrapolated to a complete basis.", "thermal_terms": "An ideal gas at 1 bar, of rigid rotors with PBE0-D3(BJ)'s unscaled harmonic vibrations. The entropy of modes under about 100 cm⁻¹ is damped by Grimme's formula. Only one conformer counts, so entropies and free energies of floppy molecules are rough. All the methods share these terms, and the spin–orbit shift.", "charges_and_bond_orders": "Intrinsic charges and spin populations come from the DFT code's own form of intrinsic atomic orbitals, and bond orders are Wiberg–Mayer indices in similar orbitals.", "spin_orbit_coupling": "Only degenerate radicals' first-order lowering is counted, from their PBE0 orbitals, or for a free atom from the DFT code's built-in PBE atom."}, "check_against_measurements": "This reaction counts as unchecked, as the check had too few cases like it. On 36 measured main-group bond enthalpies (nearly all to H, halogens or alkyls, and none of them to Ga or In), ωB97M-V is off by a mean of 10 kJ/mol (3.1%), and passes the marks that were set beforehand.", "check_of_the_search": "Of 139 random reactions that were searched again, with 2.5 times the effort and other random starts, 0 of 263 species and 2 of 32 saddles came out over 4 kJ/mol lower. The largest fall in a barrier was 41 kJ/mol (13%). The reaction enthalpies moved by a mean of 0.1 kJ/mol (0.04%). That leaves out 1 whose repeat hadn't ended.", "products_less_reactants": {"enthalpy_at_298_K_kJ_per_mol": {"ωB97M-V": 358.6, "PBE0-D3(BJ)": 332.9, "r²SCAN-D4": 336.4, "ωB97M(2)": 354.5, "CCSD(T)": 355.8}, "agreement": "The 5 values agree on its sign. They span 26 kJ/mol, or 7% of ωB97M-V's.", "its_parts_kJ_per_mol": {"ωB97M-V electronic energy": 374.3, "spin–orbit shift": 0.0, "PBE0-D3(BJ) zero-point energy": -21.2, "heating to 298 K": 5.6}, "PBE0-D3(BJ)_entropy_at_298_K_J_per_mol_K": 120, "ωB97M-V_Gibbs_energy_at_1_bar_kJ_per_mol": {"298 K": 323, "500 K": 298, "700 K": 273}, "D3(BJ)_dispersion's_part_of_PBE0's_value_kJ_per_mol": 0.7}, "the_broken_bond_in_PBE0-D3(BJ)": {"ligand": "H", "distances_Å": {"Al–H": 1.574}, "bond_order": 0.9, "relaxed_force_constant_N_per_m": 221, "ligand's_intrinsic_charge_e": -0.25, "ligand's_Bader_charge_e": -0.72, "electronic_energy_to_part_the_unrelaxed_fragments_kJ_per_mol": 348, "their_relaxation_afterwards_kJ_per_mol": {"the rest": -1, "the ligand": 0}}, "ceilings_on_the_rate": {"method": "A rough ceiling, as no path was searched: the equilibrium constant, times the rate at which the two products would rejoin if every collision of hard spheres 5 Å across did so, and at most kT/h. A barrier to rejoining, a change of spin or the need to line up makes the real rate lower, perhaps by powers of ten. It's the forward rate alone, in the high-pressure limit, so a small molecule at a reactor's pressure can be far slower, and a surface far faster. The rates aren't checked against measurements, and an error of 10 kJ/mol changes one 8-fold at 300 °C. The methods share their entropies, whose error can be tenfold too, and isn't in the spread.", "200 °C": {"log10_of_the_rate_per_s": {"ωB97M-V": -22.7, "PBE0-D3(BJ)": -19.9, "r²SCAN-D4": -20.2, "ωB97M(2)": -22.2, "CCSD(T)": -22.4}, "spread_across_methods_in_powers_of_ten": 2.8, "in_ωB97M-V": {"set_by": "the products' parting", "ΔH_kJ_per_mol": 361, "log10_of_the_prefactor_of_exp(−ΔH/RT)_per_s": 17.1}}, "300 °C": {"log10_of_the_rate_per_s": {"ωB97M-V": -15.8, "PBE0-D3(BJ)": -13.4, "r²SCAN-D4": -13.8, "ωB97M(2)": -15.4, "CCSD(T)": -15.5}, "spread_across_methods_in_powers_of_ten": 2.4, "in_ωB97M-V": {"set_by": "the products' parting", "ΔH_kJ_per_mol": 361, "log10_of_the_prefactor_of_exp(−ΔH/RT)_per_s": 17.1}}, "400 °C": {"log10_of_the_rate_per_s": {"ωB97M-V": -10.9, "PBE0-D3(BJ)": -8.9, "r²SCAN-D4": -9.2, "ωB97M(2)": -10.6, "CCSD(T)": -10.7}, "spread_across_methods_in_powers_of_ten": 2.0, "in_ωB97M-V": {"set_by": "the products' parting", "ΔH_kJ_per_mol": 362, "log10_of_the_prefactor_of_exp(−ΔH/RT)_per_s": 17.2}}}, "species": [{"species": "AlH2F", "name": "fluorodihydridoaluminium", "formula": "H2AlF", "spin": "singlet", "starts_relaxed": {"by the learned potential": 16, "by DFT, until clearly higher": 3}, "in_PBE0-D3(BJ)": {"bonds_to_the_centre": [{"ligand": "H", "count": 2, "distances_Å": {"Al–H": 1.574}, "bond_order": 0.9, "relaxed_force_constant_N_per_m": 221, "ligand's_intrinsic_charge_e": -0.25}, {"ligand": "F", "count": 1, "distances_Å": {"Al–F": 1.651}, "bond_order": 0.66, "relaxed_force_constant_N_per_m": 451, "ligand's_intrinsic_charge_e": -0.61}], "angles_degrees": {"F–Al–H": [117], "H–Al–H": [126]}, "centre's_charge_e": {"intrinsic": 1.11, "Bader": 2.33}, "dipole_moment_D": 1.42, "highest_filled_level_eV": -8.81, "orbital_gap_eV": 7.37, "zero_point_energy_kJ_per_mol": 40.1, "entropy_at_298_K_J_per_mol_K": 241, "strongest_harmonic_infrared_bands_[cm⁻¹,km/mol]": [[548, 113], [623, 262], [762, 57], [838, 222], [1971, 240]], "atoms_Å": "Al 0.000 0.000 0.000; H 0.404 -1.022 -1.126; H -0.039 1.567 -0.140; F -0.423 -0.630 1.466"}}, {"species": "AlHF", "name": "fluorohydridoaluminium", "formula": "HAlF", "spin": "doublet", "⟨S²⟩_in_ωB97M-V": 0.752, "starts_relaxed": {"by the learned potential": 8, "by DFT, until clearly higher": 3}, "in_PBE0-D3(BJ)": {"bonds_to_the_centre": [{"ligand": "H", "count": 1, "distances_Å": {"Al–H": 1.606}, "bond_order": 0.91, "relaxed_force_constant_N_per_m": 182, "ligand's_intrinsic_charge_e": -0.22}, {"ligand": "F", "count": 1, "distances_Å": {"Al–F": 1.657}, "bond_order": 0.68, "relaxed_force_constant_N_per_m": 429, "ligand's_intrinsic_charge_e": -0.61}], "angles_degrees": {"F–Al–H": [116]}, "centre's_charge_e": {"intrinsic": 0.83, "Bader": 1.57}, "centre's_intrinsic_spin_population": 0.82, "dipole_moment_D": 1.62, "highest_filled_level_eV": -6.14, "orbital_gap_eV": 3.52, "zero_point_energy_kJ_per_mol": 18.9, "entropy_at_298_K_J_per_mol_K": 246, "strongest_harmonic_infrared_bands_[cm⁻¹,km/mol]": [[567, 95], [808, 113], [1784, 154]], "atoms_Å": "Al 0.000 0.000 0.000; H -0.319 0.877 1.308; F 1.607 -0.207 -0.346"}}, {"species": "H", "name": "hydrogen atom", "formula": "H", "smiles": "[H]", "spin": "doublet", "⟨S²⟩_in_ωB97M-V": 0.75}], "run_times": ["search over shapes, conformers and spins, with the learned potential OrbMol-v2, 2 runs (3 to 4 atoms): 14 s each on 4 vCPUs (AMD EPYC, Intel Xeon).", "PBE0-D3(BJ) relaxations and vibrations, in the DFT code, 3 runs (1 to 4 atoms): 4 to 37 s each on 4 vCPUs (AMD EPYC, Intel Xeon).", "single points in four functionals, with PBE0's charges and bond orders, in the DFT code, 3 runs (1 to 4 atoms): 7 to 20 s each on 4 vCPUs (AMD EPYC, Intel Xeon).", "CCSD(T) in a triple-zeta basis, and MP2 in a quadruple-zeta one, in the DFT code, 3 runs (1 to 4 atoms): 2 to 8 s each on 4 vCPUs (AMD EPYC).", "PBE0-D3(BJ) single points of the two unrelaxed fragments, in the DFT code (3 atoms): 5 s on 4 vCPUs (AMD EPYC)."]}